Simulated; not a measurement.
{"formula": "SO3", "space_group": "P2_1/c", "property": "spin–orbit splittings at the band edges", "method": {"name": "r²SCAN with spin–orbit coupling", "program": "dft", "known_error": "In our tests on 11 semiconductors with no atom heavier than tellurium, r²SCAN's split-off energies were typically 5% under the measured ones (in Carrier and Wei, arXiv:cond-mat/0403409), while its gaps are usually too narrow, and its spin splittings have had only one test against measurement (Sakano et al., arXiv:1205.3005)."}, "notes": ["The bands, and so the gap, were made self-consistent with spin–orbit coupling, with no atom moved.", "The crystal has an inversion, which with time reversal keeps every level twofold, so no band's spins are split.", "Coordinates of k are in the reciprocal axes of the conventional cell.", "The remaining notes are on the crystal's structure and ground state.", "The gap in r²SCAN+rVV10 is typically 20 to 30% too narrow, by our tests."], "values": {"r²SCAN_gap_without_the_coupling_eV": 6.16, "r²SCAN_gap_with_the_coupling_eV": 6.16, "valence_top_at": "zone-boundary point k = (0.5, 0, 0)", "conduction_bottom_at": "Γ", "valence_spin_splitting_meV": 0, "valence_spin_splitting_coefficient_α_eV_Å": 0, "conduction_spin_splitting_meV": 0, "conduction_spin_splitting_coefficient_α_eV_Å": 0}, "structure": {"cell": {"a": 6.062, "b": 4.03, "c": 8.85, "beta": 109.95}, "sites": [["S", "4e", 0.1807, 0.024, 0.295], ["O", "4e", 0.0029, 0.2268, 0.6645], ["O", "4e", 0.2868, 0.1961, 0.4403], ["O", "4e", 0.2977, 0.6472, 0.7059]], "relaxed_in": "r²SCAN+rVV10", "starting_structure": "a measured one from the Crystallography Open Database"}, "ground_state": {"method": "r²SCAN+rVV10", "program": "dft", "energy_above_hull_meV_per_atom": 0, "magnetic_order": "none"}, "notes_on_the_results": {"notes": ["Without the coupling, neither edge is a threefold level that lies clear of the other bands, so no split-off energy is given.", "The remaining notes are on the crystal's structure and ground state.", "Its volume ends 8% smaller than in the measured structure from which it began. The calculation leaves out thermal and zero-point expansion."]}, "run_times": {"this_property": ["r²SCAN single point (16 atoms, 50 k-points): 6 s on 4 vCPUs (AMD EPYC).", "r²SCAN single point (16 atoms, 200 k-points): 3 s on 16 vCPUs (AMD EPYC).", "r²SCAN single point with band energies (16 atoms, 50 k-points, bands at 112 k-points): 5 s on 16 vCPUs (AMD EPYC).", "r²SCAN single point with band energies (16 atoms, 50 k-points, bands at 21 k-points): 8 s on 4 vCPUs (AMD EPYC).", "r²SCAN+SOC single point with band energies (16 atoms, 50 k-points, with a search for the band edges): 2.3 min on 16 vCPUs (Intel Xeon).", "Together these used 40 vCPU-minutes."]}}